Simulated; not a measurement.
{"formula": "MgCd2ZnSe4", "space_group": "I-4", "property": "point defect", "of": {"defect": "F on Se's site"}, "method": {"name": "HSE06 supercell at one k-point, with the atoms held where r²SCAN+rVV10 left them after a search in PBEsol, and corrected for its size", "program": "VASP 6.6.1, with our DFT code for the band gap and the permittivities, and pydefect 0.10.1 for the correction", "known_error": "Twenty donors' levels were 0.13 eV from measured ones on average, but the eight deeper than 0.1 eV were 0.3 off and the worst 1.2."}, "notes": ["Charges from +1 to −1 were calculated, in a supercell of 48 atoms whose images lie 11.1 Å apart. There, at one mean-value k-point, away from Γ, VASP relaxed ten defect structures with PBEsol, and then, with r²SCAN+rVV10, the best at each charge that the defect held. A relaxation stops, often at its first step in the second functional, once it is predicted to gain under 4 meV more in the first or 8 meV in the second, and that gain is counted. One that runs out of steps may have up to 50 meV left. The size correction (after Kumagai and Oba) uses a static permittivity of 8.8.", "Only the nearest neighbours are listed, so longer bonds may be left out.", "The remaining notes are on the crystal's structure and ground state.", "The gap in r²SCAN+rVV10 is typically 20 to 30% too narrow, by our tests."], "structure": {"cell": {"a": 5.946, "c": 11.843}, "sites": [["Mg", "2a", 0, 0, 0], ["Cd", "2b", 0, 0, 0.5], ["Cd", "2c", 0, 0.5, 0.25], ["Zn", "2d", 0, 0.5, 0.75], ["Se", "8g", 0.2299, 0.2579, 0.8716]], "relaxed_in": "r²SCAN+rVV10", "starting_structure": "a calculated one from the Open Quantum Materials Database"}, "values": {"host_band_gap_eV": 2.23, "stable_charges": [1, -1], "transition_levels": [{"charges": "+1/-1", "above_valence_band_eV": 1.96, "below_conduction_band_eV": 0.26}]}, "ground_state": {"method": "r²SCAN+rVV10", "program": "our DFT code", "energy_above_hull_meV_per_atom": 12, "magnetic_order": "none"}, "notes_on_the_results": {"notes": ["VASP then ran HSE06 on three of the defect's structures and on the perfect cell, with the atoms held. Those are the states that were stable in r²SCAN or might become so, and the hybrid hasn't tested any other charge. The valence-band top is the perfect cell's highest level, moved by r²SCAN's step from its k-point to the true top, and the gap of 2.2 eV is HSE06's by our DFT code.", "As the Fermi level rises through the gap, the defect's charge goes from +1 to −1. (+1/−1) lies 1.96 eV above the valence-band top and 0.26 eV below the conduction-band bottom. It takes more than one electron at once (negative U), and there the charge 0 lies 0.24 eV higher by a hydrogen-like estimate.", "Counting from the valence-band top, the study from r²SCAN+rVV10's energies, in the same gap, has (+1/−1) at 1.75 eV.", "At a charge of +1, it has 1 Mg at 1.89 Å and 1 Zn at 2.08 Å, where Se had 1 Zn at 2.45 Å, 1 Mg at 2.56 Å and 2 Cd at 2.64 Å (of which 2 Cd are now 3.49 to 3.67 Å away), and lies 0.6 Å off the site. At a charge of −1, it has 1 Mg at 1.88 Å and 1 Zn at 2.02 Å, where Se had 1 Zn at 2.45 Å, 1 Mg at 2.56 Å and 2 Cd at 2.64 Å (of which 2 Cd are now 3.08 to 3.15 Å away), and lies 1.2 Å off the site, and 2 Cd atoms have moved 0.7 Å towards the defect's site."]}, "run_times": {"this_property": ["Our DFT code, r²SCAN single point, 2 runs (8 atoms): 6 s (4×4×4 k-mesh) and 14 s (200 k-points) on 4 vCPUs.", "Our DFT code, r²SCAN single point with band energies, 3 runs (8 atoms): from 11 s (4×4×4 k-mesh, bands at 62 k-points) to 14 s (5×5×5 k-mesh, bands at 4 k-points) on 4 vCPUs, summing to 39 s.", "Our DFT code, HSE06 single point (8 atoms, 4×4×4 k-mesh): 39 s on 16 vCPUs (AMD EPYC).", "Our DFT code, r²SCAN DFPT Γ-point phonons, permittivity and Born charges with their ground state (8 atoms, 75 k-points, further k-points of its own for the field's response): 43 s on 16 vCPUs (AMD EPYC).", "pydefect, finite-size charge corrections, 11 runs: 2 to 3 s each on 4 vCPUs, summing to 28 s.", "Its runs, timed or not, include those on the perfect crystal, and the semilocal search for the defect's structures."]}}